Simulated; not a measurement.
{"formula": "CaGaSi", "space_group": "I4_1md", "property": "relaxed structure and formation energy", "method": {"name": "r²SCAN", "program": "dft", "known_error": "On alloys and other crystals with few anions or none in our tests, it missed measured formation enthalpies by 0.05 eV per atom and volumes by 1.5% on average. Its competing phases and elements may have used any of our builds. Put on one zero, their energies agreed within 0.13 meV per atom in nine of ten, but about one magnetic run in fifty ended in another state."}, "notes": ["A learned potential took the relaxation's first steps, and DFT finished it. No distortion of lower symmetry was looked for, except any that an order of spins or orbitals brings, so the crystal may be unstable against one.", "The hull is built from a list of measured and predicted phases of these elements, in the same method. Most of those were relaxed by a learned potential and then loosely by DFT, which in a few left the potential's cell as it was.", "The states at the Fermi level are averaged over about 0.1 eV.", "The formation energy is relative to fcc Ca, α-Ga and diamond Si."], "caution": "Some of these results are doubtful; see the notes after them.", "structure": {"cell": {"a": 4.198, "c": 14.387}, "sites": [["Ca", "4a", 0, 0, 0], ["Ga", "4a", 0, 0, 0.4168], ["Si", "4a", 0, 0, 0.5825]], "relaxed_in": "r²SCAN", "before_relaxation": {"source": "a calculated one from the Alexandria database", "space_group": "I4_1md", "cell": {"a": 4.223, "c": 14.493}, "sites": [["Ca", "4a", 0, 0, 0], ["Ga", "4a", 0, 0, 0.417], ["Si", "4a", 0, 0, 0.5829]]}}, "values": {"formation_energy_eV_per_atom": -0.511, "energy_above_hull_meV_per_atom": 24, "cohesive_energy_eV_per_atom": 3.71, "band_gap_eV": 0.0, "states_at_fermi_level_per_eV_per_atom": 0.35, "unenhanced_sommerfeld_coefficient_mJ_per_K2_per_mol_of_atoms": 0.82, "density_g_per_cm3": 3.61, "volume_Å3_per_atom": 21.13, "magnetic_order": "none", "dimensions_of_bonding": 3, "is_polar": true, "nearest_neighbours_Å": {"Ga–Si": 2.38, "Ca–Ga": 3.19}, "neighbours": {"Ca": "6 Ga (2 at 3.19 and 4 at 3.20 Å) and 6 Si at 3.20 Å", "Ga": "3 Si (1 at 2.38 and 2 at 2.42 Å) and 6 Ca (2 at 3.19 and 4 at 3.20 Å)", "Si": "3 Ga (1 at 2.38 and 2 at 2.42 Å) and 6 Ca at 3.20 Å"}, "lowest_mixture_of_other_formulas": [{"formula": "Ca3Ga4Si2", "space_group": "C2/m", "share_of_atoms": 0.75, "formation_energy_eV_per_atom": -0.568, "structure_is_from": "Alexandria"}, {"formula": "CaSi2", "space_group": "R-3m", "share_of_atoms": 0.25, "formation_energy_eV_per_atom": -0.431, "structure_is_from": "the Materials Project"}], "energy_above_that_mixture_meV_per_atom": 22}, "measured": ["Measured on CaGaSi (phase not stated): Sommerfeld coefficient 1.3 mJ/(K²·mol of atoms).", "Measured on CaGaSi (phase not stated): band gap 0 eV (a metal, no gap)."], "notes_on_the_results": {"notes": ["The crystal lies 24 meV per atom above another structure of this formula, one built by analogy with a form of CaGaGe, in space group P6_3/mmc. That structure has a formation energy of −0.535 eV per atom and 21.5 Å³ per atom, and is listed with 12 atoms in its primitive cell. On its own mesh of k-points, that structure's gap is zero in r²SCAN.", "No moments survive from a start with parallel spins."]}, "run_times": {"relaxation_and_ground_state": ["The learned potential PET-MAD, first guess at the structure, which DFT may not use (6 atoms): 16 s on 4 vCPUs (AMD EPYC).", "r²SCAN single point, 4 runs (6 atoms): from 8 s (243 k-points, light settings) to 25 s (800 k-points) on 4 vCPUs (Intel Xeon), summing to 56 s.", "r²SCAN relaxation (6 atoms, 400 k-points, 4 steps): 18 s on 4 vCPUs (Intel Xeon).", "r²SCAN single point with band energies (6 atoms, 400 k-points, bands at 172 k-points): 25 s on 4 vCPUs (Intel Xeon).", "Together these used 7.7 vCPU-minutes."]}}